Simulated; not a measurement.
{"formula": "Zr6PtSe2", "space_group": "P-62m", "property": "Bader charges", "method": {"name": "r²SCAN, with Bader's analysis of the density", "program": "our DFT code", "known_error": "In our tests on over 100 crystals, our DFT code's and VASP's mean charges of an element differed by 0.01 e in the median, and by about 0.3 e at most, in perchlorates, where our DFT code's match a calculation with all the electrons."}, "notes": ["Sites are numbered by element in the order of the structure's list, and are given only where an element's atoms differ by 0.05 e or more.", "A Bader charge is not an oxidation state: in a salt it's usually smaller, and in an alloy it also counts how the atoms share the space.", "Our own script averages the atoms' charges, and gives any maximum of the density on a bond between two like atoms of a non-metal or metalloid to those atoms.", "Electrons between the atoms, as in an electride, count as an atom's unless the density has a maximum there.", "The values leave out spin–orbit coupling."], "values": {"mean_charges_e": {"Zr": 0.97, "Pt": -2.53, "Se": -1.65}, "charges_of_unlike_sites_e": {"Zr1": 0.84, "Zr2": 1.1}, "mean_basin_volumes_Å3": {"Zr": 17.6, "Pt": 26.7, "Se": 24.7}}, "structure": {"cell": {"a": 7.525, "c": 3.703}, "sites": [["Zr", "3f", 0.4158, 0, 0], ["Zr", "3g", 0.743, 0, 0.5], ["Pt", "1a", 0, 0, 0], ["Se", "2d", "1/3", "2/3", 0.5]], "relaxed_in": "r²SCAN", "starting_structure": "a calculated one from the Alexandria database"}, "ground_state": {"method": "r²SCAN", "program": "our DFT code", "energy_above_hull_meV_per_atom": 50, "magnetic_order": "none"}, "run_times": {"this_property": ["Our DFT code, r²SCAN single point with Bader charges (9 atoms, 637 k-points): 53 s on 4 vCPUs (Intel Xeon)."]}}